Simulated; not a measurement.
{"reaction": "[MoO₃F(OH)(H₂O)]²⁻ + H⁺ + e⁻ ⇌ [MoOF(OH)₄]²⁻", "what": "Reduction of Mo(VI) with 1 × fluoride, at a net charge of −2, to Mo(V), with a proton for each electron", "ligand": {"name": "fluoride", "as_a_neutral_molecule": "HF", "SMILES_without_its_movable_protons,_and_with_its_donors_numbered": "[F-:1]"}, "about": "An equilibrium in water at 25 °C and infinite dilution, of the sort that decides what wet etches, cleans and polishes dissolve and keep in solution. A complex here has one central atom, and is given in its lowest form found, with whatever number of bound waters that has. Ions and ligands are crossed to fill series, so many of these species would really precipitate, polymerise or react further, or form too slowly to be seen, and none of that is considered.", "series": ["Reduction of M(VI) with 1 × fluoride, at a net charge of −2, to M(V), with a proton for each electron", "Reduction of Mo(VI) with 1 × L, at a net charge of −2, to Mo(V), with a proton for each electron", "Reduction of Mo(VI) with n × fluoride, at a net charge of −2, to Mo(V), with a proton for each electron", "Reduction of Mo(VI) with 1 × fluoride, at a net charge of q, to Mo(V), with a proton for each electron"], "method": {"solvent": "There are two models of the water, both inside a continuum. The fuller one gives each solute 12 explicit outer waters, beyond any that are bound to its centre. The other has no outer waters. The continuum has no hydrogen bonds, and hydrates small or highly charged ions too weakly, so without outer waters a reaction that neutralises charge is often too favourable by many powers of ten.", "structures": "The learned potential OrbMol-v2, with a cheap continuum and corrections from DFT, searched the number of bound waters, the donors, the protons' places, the shape and the conformation. The lowest forms were then relaxed in B3LYP-D4 by PySCF, in C-PCM water with SMD's radii, with def2-SVP on H to F, def2-TZVP on heavier atoms (less the main groups' f functions), and diffuse functions on N, chalcogens and halogens. They were ranked by their free energy in ωB97M-V, the main method, less 8 kJ/mol for each bound water, which is our estimate of its gain from outer waters. The lowest was given outer waters, as were any close second and any likely form with one or two more bound waters, which may last only among outer ones. The lowest of those was then taken, by that method and the potential's vibrations, or by DFT's own where those were in doubt. It's used in every method. The model with no outer waters uses the form from which that cluster was begun, which needn't be its own lowest. Except under its clusters, a species is described below as it is with no outer waters.", "outer_waters": "The learned potential searched about 250 arrangements of the outer waters on that form, and B3LYP-D4 relaxed the whole of the likeliest cluster in which the solute keeps its protons and ligands. Its vibrations are from one-sided differences of DFT's forces, less the potential's estimate of their anharmonic error. A solute X has the chemical potential of X(H₂O)₁₂, less that of (H₂O)₁₂ at a twelfth of the liquid's concentration. One minimum so stands for the liquid's many arrangements. Bound waters may come off as it relaxes, which leaves more than 12 outer ones, and those further ones are subtracted at water's own chemical potential. The solute's conformation isn't searched again among the waters, so it may keep an inner hydrogen bond that they would really open. A free ligand, or an ion with only water's ligands, usually has the mean of two or three independent searches. Any CCSD(T) value with outer waters is ωB97M-V's, plus what CCSD(T) changes in the reaction without them, in which each proton is for this counted as H₃O⁺ less H₂O. There is none if a species has another form among the waters.", "free_energies": "All methods share the terms for nuclear motion: a rigid rotor with B3LYP-D4's unscaled harmonic vibrations, from differences of its forces, with Grimme's free-rotor entropy for modes under about 100 cm⁻¹. Small imaginary wavenumbers, which waters' nearly free turns often give, count as real. The terms include the spin's multiplicity and the symmetry number, which for a complex and its clusters is that of its donors on the nearest ideal polyhedron, halved if it's chiral and its ligand isn't. A linear complex has the whole molecule's, if that is larger. Other forms, conformers and orbital degeneracy aren't counted. Solutes are at 1 mol/L, and water is the pure liquid.", "stand_ins": "So it searched again, with a closed-shell element standing in for the centre, for the forms and outer waters of [MoO₃F(OH)]²⁻, and for the forms and outer waters of [MoOF(OH)₄]²⁻. DFT relaxed both results with the real element, and the second was taken if it was clearly lower or a new form.", "energies": "Final energies are single points by PySCF, in the def2-TZVPD basis with density fitting, in SMD's continuum of water at 25 °C, with SMD18's radii for Br and I and at least 2 Å for each metal. Elements past Kr have def2's scalar-relativistic core potentials, and there is no other relativity, no spin–orbit coupling and no counterpoise correction. The second continuum is C-PCM, with 1.2 times the van der Waals radii (1.32 Å for H, and at least 2.4 Å for metals) and no surface tensions. The values in a vacuum are on the same structures. There most ions with two or more negative charges don't bind their last electrons, which only the basis holds in. Open shells are unrestricted. Several fillings of the centre's open shell were tried where its levels lie close.", "water": "With outer waters, a water molecule's chemical potential is the step from (H₂O)₁₂ to (H₂O)₁₃, by the means of about 16 searches of each. Without them, it's that of one molecule in the continuum, at 55.34 mol/L.", "electrons": "The electron is at the standard hydrogen electrode, with H₂ gas at 1 bar calculated in the same method.", "properties": "Charges, spins and Wiberg's bond orders are of ωB97M-V's orbitals in SMD, in intrinsic atomic orbitals that are built on the free atoms' Hartree–Fock orbitals. The frontier levels are that calculation's too, where the lowest empty one is often a diffuse state, and the dipole is about the centre of mass.", "tests": "Of 464 species that were searched again with twice the starts, 13 came out over 14 kJ/mol lower with outer waters, which is 2.5 powers of ten in a constant, and 13 as much higher. The largest fall was 25 kJ/mol. Of 925 searches of outer waters on ions that had several, 1 ended over 25 kJ/mol above their middle one, or the lower of two. Such a stray is left out, but wouldn't be noticed in a complex with a ligand, which nearly always has only one. In 189 reactions with no outer waters, ωB97M-V/def2-QZVPPD was 2.9 kJ/mol from the main method on average (4.2% of their free energies' mean size). In 189 reactions with no outer waters, ωB97M-V by Psi4 was 0.9 kJ/mol from the main method on average (1.3% of their free energies' mean size).", "runs": "The runs below include those on rival forms, whose warnings needn't apply to the forms that are used."}, "results": [{"model": "with 12 outer waters", "equation": "[MoO₃F(OH)(H₂O)]²⁻ + H⁺ + e⁻ ⇌ [MoOF(OH)₄]²⁻", "known_error": "Against 76 potentials that were measured, or follow from measured constants, ωB97M-V's values with 12 outer waters were 0.20 V off on average (34% of their mean size), with a mean error of +0.12. The other methods' average misses were: PBE0-D3(BJ) 0.19, r²SCAN-D4 0.31, CCSD(T) 0.08 (on 12). Between like-charged cases that differ only in the ion or the ligand, the 104 changes were off by 35% of their measured mean size, and 96% of the 83 of 0.2 V or more had the right sign. Within one oxidation state, the 46 changes were off by 14% of their measured mean size, and 100% of the 35 of 0.2 V or more had the right sign. The check of ωB97M-V, whose marks were 0.3 V, 50% and 85%, was passed. For the 2 with this case's charges, the mean error was −0.12. Too few have this ion or this ligand to give an error for those.", "scatter": "Independent searches of one solute's outer waters scatter by about 6 kJ/mol, which here is a standard deviation of about 0.08 in the value.", "standard potential against the hydrogen electrode, in V": {"ωB97M-V": 0.2, "PBE0-D3(BJ)": 0.03, "r²SCAN-D4": -0.31}, "agreement": "The 3 methods differ in sign, and span 0.51, or 255% of ωB97M-V's value. They share the structures and the model of the water, whose errors aren't in that spread."}, {"model": "with no outer waters", "equation": "[MoO₃F(OH)]²⁻ + H₂O + H⁺ + e⁻ ⇌ [MoOF(OH)₄]²⁻", "known_error": "Against 76 potentials that were measured, or follow from measured constants, ωB97M-V's values with no outer waters were 0.47 V off on average (83% of their mean size), with a mean error of +0.43. The other methods' average misses were: PBE0-D3(BJ) 0.36, r²SCAN-D4 0.27, LC-ωPBE-D3(BJ) 0.44, CCSD(T) 0.29 (on 12). Between like-charged cases that differ only in the ion or the ligand, the 104 changes were off by 29% of their measured mean size, and 99% of the 83 of 0.2 V or more had the right sign. Within one oxidation state, the 46 changes were off by 18% of their measured mean size, and 100% of the 35 of 0.2 V or more had the right sign. The check of ωB97M-V, whose marks were 0.3 V, 50% and 85%, was missed. For the 2 with this case's charges, the mean error was −0.19. Too few have this ion or this ligand to give an error for those.", "standard potential against the hydrogen electrode, in V": {"ωB97M-V": -0.15, "PBE0-D3(BJ)": -0.4, "r²SCAN-D4": -0.68, "LC-ωPBE-D3(BJ)": -0.11}, "agreement": "The 4 methods agree in sign, and span 0.57, or 380% of ωB97M-V's value. They share the structures and the model of the water, whose errors aren't in that spread.", "in_another_continuum": {"ωB97M-V in C-PCM": -0.13}}], "change_per_unit_of_pH_V": -0.059, "free_energy's_parts_kJ_per_mol, with H₂ as the reductant": {"ωB97M-V energy in a vacuum": -67.3, "ωB97M-V SMD solvation": 31.1, "B3LYP-D4 nuclear motion, with spin and symmetry": 50.6, "total with no outer waters": 14.4, "ωB97M-V change to the model with outer waters": -33.8, "total with 12 outer waters": -19.4}, "species": [{"species": "[MoO₃F(OH)]²⁻", "spin": "singlet", "coordination_number": 5, "shape": "distorted trigonal bipyramidal", "opposite_each_other": ["F and O"], "bonds_to_the_centre": [{"donor": "F", "B3LYP-D4_lengths_Å": [2.148], "ωB97M-V_bond_orders": [0.29]}, {"donor": "O", "B3LYP-D4_lengths_Å": [1.752, 1.752, 1.754], "ωB97M-V_bond_orders": [1.43, 1.43, 1.47]}, {"donor": "OH", "B3LYP-D4_lengths_Å": [2.001], "ωB97M-V_bond_orders": [0.59]}], "ωB97M-V_charges_e": {"Mo": 1.87, "F": -0.76, "O, on average": -0.85, "OH": -0.57}, "most_positive_proton": {"on": "O", "ωB97M-V_charge_e": 0.379, "B3LYP-D4_bond_length_Å": 0.971}, "ωB97M-V_levels_eV": {"highest filled": -9.739, "lowest empty": 0.994}, "ωB97M-V_dipole_D": 1.94, "ωB97M-V_SMD_solvation_energy_kJ_per_mol": -905.9, "B3LYP-D4_zero_point_energy_kJ_per_mol": 61.6, "symmetry_number": 1, "searched": {"relaxations by the learned potential": 396, "constitutions ranked by DFT": 14, "forms that DFT began to relax": 12}, "B3LYP-D4_harmonic_wavenumbers_cm⁻¹": "106 189 257 259 308 341 346 371 472 543 792 816 827 913 3755", "B3LYP-D4_atoms_Å": "Mo 0.000 0.000 0.000; F 1.125 1.268 1.319; O -1.137 -0.537 -1.223; O -0.511 -0.882 1.426; O 1.535 -0.596 -0.599; O -0.616 1.868 -0.368; H -0.105 2.442 0.225", "forms_compared_with_outer_waters": {"about": "Each is from its own search, and as DFT left it. Their free energies are by ωB97M-V and the learned potential's vibrations, and are unsure by about 10 kJ/mol. ", "forms": [{"form": "[MoO₃F(OH)(H₂O)]²⁻", "spin": "singlet", "shape": "octahedral", "donors": {"F": 1, "O": 3, "OH": 1, "H₂O": 1}, "free_energy_kJ_per_mol": 0}, {"form": "[MoO₃F(OH)]²⁻", "spin": "singlet", "shape": "trigonal bipyramidal", "donors": {"F": 1, "O": 3, "OH": 1}, "free_energy_kJ_per_mol": 7}]}, "its_clusters_with_outer_waters": [{"its_form_in_this_cluster": {"form": "[MoO₃F(OH)(H₂O)]²⁻", "spin": "singlet", "shape": "octahedral", "donors": {"F": 1, "O": 3, "OH": 1, "H₂O": 1}}, "hydrogen_bonds_given_to_the_outer_waters": 3, "hydrogen_bonds_taken_from_them": 11, "ωB97M-V_charge_on_them_e": -0.59, "B3LYP-D4_bonds_to_the_centre_Å": {"F": [2.22], "O": [1.733, 1.746, 1.767], "OH": [2.058], "H₂O": [2.522]}, "ωB97M-V_chemical_potential_less_that_with_no_outer_waters_kJ_per_mol": -12.9}], "the_first_cluster's_B3LYP-D4_atoms_Å": "Mo 0.000 0.000 0.000; F 0.677 1.263 1.696; O -0.986 -0.704 -1.257; O 0.093 -1.285 1.209; O 1.586 0.048 -0.698; O -0.624 1.889 -0.527; H -0.334 2.621 0.047; O -2.173 0.282 1.249; H -1.980 0.571 2.172; H -2.708 0.991 0.834; O -0.917 -4.096 -1.854; H -0.957 -5.062 -1.896; H -1.157 -3.876 -0.918; O -0.302 -0.070 -3.897; H -0.556 -0.409 -3.013; H -0.157 0.886 -3.722; O 0.057 2.580 -3.037; H -0.644 3.172 -3.349; H -0.200 2.350 -2.102; O 4.157 0.414 0.316; H 3.920 0.574 1.253; H 3.283 0.272 -0.108; O -1.566 -3.420 0.730; H -2.436 -2.961 0.670; H -0.937 -2.690 0.943; O 3.001 0.751 2.867; H 3.182 1.394 3.568; H 2.130 1.010 2.478; O -3.272 2.023 -0.627; H -2.276 2.089 -0.690; H -3.600 2.931 -0.556; O 0.433 3.888 1.382; H 0.601 2.962 1.666; H -0.291 4.193 1.950; O -3.876 -1.832 0.640; H -3.328 -1.119 1.039; H -3.969 -1.510 -0.284; O -1.102 1.010 3.669; H -1.337 1.885 4.012; H -0.340 1.167 3.064; O -3.661 -0.504 -1.859; H -2.696 -0.658 -1.745; H -3.759 0.413 -1.529; O 2.097 -1.938 2.964; H 2.522 -1.063 3.075; H 1.362 -1.748 2.335"}, {"species": "[MoOF(OH)₄]²⁻", "spin": "doublet", "spins_tried": ["doublet"], "ωB97M-V_⟨S²⟩": 0.756, "coordination_number": 6, "shape": "distorted octahedral", "opposite_each_other": ["F and O", "OH and OH", "OH and OH"], "bonds_to_the_centre": [{"donor": "F", "B3LYP-D4_lengths_Å": [2.118], "ωB97M-V_bond_orders": [0.32]}, {"donor": "O", "B3LYP-D4_lengths_Å": [1.713], "ωB97M-V_bond_orders": [1.76]}, {"donor": "OH", "B3LYP-D4_lengths_Å": [2.006, 2.007, 2.06, 2.06], "ωB97M-V_bond_orders": [0.6, 0.6, 0.54, 0.54]}], "ωB97M-V_charges_e": {"Mo": 1.81, "F": -0.74, "O": -0.68, "OH, on average": -0.6}, "ωB97M-V_spin_on_the_centre": 0.94, "most_positive_proton": {"on": "O", "ωB97M-V_charge_e": 0.374, "B3LYP-D4_bond_length_Å": 0.97}, "ωB97M-V_levels_eV": {"highest filled": -7.645, "lowest empty": 0.952}, "ωB97M-V_dipole_D": 1.96, "ωB97M-V_SMD_solvation_energy_kJ_per_mol": -905.5, "B3LYP-D4_zero_point_energy_kJ_per_mol": 144.9, "symmetry_number": 4, "searched": {"relaxations by the learned potential": 264, "constitutions ranked by DFT": 15, "forms that DFT began to relax": 13}, "other_forms": [{"form": "[MoO₂F(OH)₂]²⁻", "spin": "doublet", "shape": "trigonal bipyramidal", "donors": {"F": 1, "OH": 2, "O": 2}, "free_energy_above_it_with_no_outer_waters_kJ_per_mol": {"ωB97M-V": 1.5, "PBE0-D3(BJ)": -7.9, "r²SCAN-D4": -1.4, "LC-ωPBE-D3(BJ)": -0.1}}], "B3LYP-D4_harmonic_wavenumbers_cm⁻¹": "69 144 161 189 196 208 225 250 254 265 272 338 344 369 451 473 487 545 701 718 738 743 922 3773 3774 3805 3806", "B3LYP-D4_atoms_Å": "Mo 0.000 0.000 0.000; F -0.789 -0.237 1.951; O 0.429 -0.118 -1.654; O 0.316 -2.009 0.327; O -0.313 1.966 0.250; O 1.754 0.383 0.896; O -2.008 -0.229 -0.399; H -2.464 -0.424 0.432; H 2.183 -0.431 1.204; H -0.082 -2.244 1.178; H -1.247 2.198 0.129", "its_clusters_with_outer_waters": [{"hydrogen_bonds_given_to_the_outer_waters": 3, "hydrogen_bonds_taken_from_them": 9, "ωB97M-V_charge_on_them_e": -0.59, "B3LYP-D4_bonds_to_the_centre_Å": {"F": [2.202], "O": [1.705], "OH": [1.984, 2.007, 2.036, 2.059]}, "ωB97M-V_chemical_potential_less_that_with_no_outer_waters_kJ_per_mol": -37.7}], "the_first_cluster's_B3LYP-D4_atoms_Å": "Mo 0.000 0.000 0.000; F -0.388 -0.749 2.034; O 0.396 0.410 -1.607; O 1.088 -1.748 -0.035; O -1.060 1.583 0.553; O 1.559 0.861 0.987; O -1.687 -1.031 -0.344; H -2.434 -0.812 0.248; H 2.318 0.257 1.020; H 1.364 -2.067 0.842; H -1.971 1.632 0.193; O 1.446 1.792 3.517; H 1.381 1.016 4.093; H 1.480 1.420 2.594; O -3.741 1.724 -0.513; H -3.526 1.193 -1.311; H -3.961 1.046 0.164; O -2.317 0.240 3.506; H -2.059 1.189 3.469; H -1.572 -0.195 3.016; O 3.072 -2.875 -3.385; H 2.882 -2.321 -4.157; H 3.271 -2.233 -2.653; O -1.147 2.746 2.982; H -1.124 2.382 2.056; H -0.254 2.512 3.319; O 3.476 -1.217 -1.255; H 2.618 -1.390 -0.785; H 3.390 -0.298 -1.594; O 1.643 -2.135 2.919; H 0.864 -1.565 2.697; H 2.372 -1.512 3.057; O 2.683 3.036 -0.115; H 3.464 3.240 0.420; H 2.245 2.269 0.348; O 2.948 1.348 -2.326; H 2.012 1.064 -2.281; H 3.005 2.008 -1.597; O -2.848 -0.019 -2.553; H -3.527 -0.647 -2.843; H -2.383 -0.473 -1.796; O 0.640 -3.541 -2.023; H 0.757 -2.917 -1.261; H 1.437 -3.384 -2.570; O -3.914 -0.286 1.379; H -3.427 -0.075 2.220; H -4.660 -0.849 1.632"}], "run_times": ["a search by a learned potential (OrbMol-v2, with a cheap continuum), with single points by B3LYP-D4 in C-PCM water in PySCF, 2 runs (3 to 13 atoms): 18 to 69 s each on 8 vCPUs (AMD EPYC, Intel Xeon).", "relaxation of the likeliest forms by B3LYP-D4 in C-PCM water, in PySCF, 3 runs (3 to 10 atoms): 17 to 173 s each on 4 vCPUs (AMD EPYC).", "a search by a learned potential (OrbMol-v2, with a cheap continuum), with single points and forces by B3LYP-D4 in C-PCM water in PySCF, 2 runs (13 to 14 atoms): 159 to 257 s each on 8 vCPUs (AMD EPYC, Intel Xeon).", "relaxation of the likeliest forms by B3LYP-D4 in C-PCM water, in PySCF, 3 runs (11 to 14 atoms): 96 to 504 s each on 8 vCPUs (AMD EPYC, Intel Xeon).", "a search by a learned potential (OrbMol-v2, with a cheap continuum and a closed-shell stand-in for the centre), with single points and forces by B3LYP-D4 in C-PCM water in PySCF, 2 runs (13 to 14 atoms): 138 to 139 s each on 8 vCPUs (AMD EPYC, Intel Xeon).", "vibrations by B3LYP-D4 in C-PCM water, in PySCF, 4 runs (2 to 8 atoms): 5 to 176 s each on 4 vCPUs (AMD EPYC).", "def2-TZVPD single points in PySCF, in four functionals in SMD water, and in ωB97M-V also in C-PCM and a vacuum, 8 runs (2 to 11 atoms): 5 to 358 s each on 4 vCPUs (AMD EPYC).", "a search for forms with more bound waters by a learned potential (OrbMol-v2, with a cheap continuum), with single points by B3LYP-D4 in C-PCM water in PySCF (13 atoms): 43 s on 8 vCPUs (AMD EPYC).", "a search of outer waters by a learned potential (OrbMol-v2, with a cheap continuum), 3 runs (43 to 47 atoms): 410 to 841 s each on 32 vCPUs (AMD EPYC, Intel Xeon).", "relaxation with outer waters by B3LYP-D4 in C-PCM water, in PySCF, 6 runs (43 to 47 atoms): 760 to 2,171 s each on 16 vCPUs (AMD EPYC, Intel Xeon).", "a search of outer waters by a learned potential (OrbMol-v2, with a cheap continuum), with a closed-shell stand-in for the centre, 3 runs (43 to 47 atoms): 927 to 1,050 s each on 32 vCPUs (AMD EPYC).", "def2-TZVPD single points in PySCF, in three functionals in SMD water, 3 runs (43 to 47 atoms): 686 to 1,234 s each on 16 vCPUs (AMD EPYC).", "vibrations with outer waters by B3LYP-D4 in C-PCM water, in PySCF, 4 runs (46 to 47 atoms): 1,251 to 4,573 s each on 32 vCPUs (AMD EPYC).", "vibrations by B3LYP-D4 in C-PCM water, in PySCF (11 atoms): 146 s on 16 vCPUs (Intel Xeon).", "relaxation by B3LYP-D4 in C-PCM water, in PySCF (2 atoms): 17 s on 4 vCPUs (AMD EPYC)."]}